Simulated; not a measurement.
{"formula": "Sr4As2N", "space_group": "I4/mmm", "property": "magnetic ground state among collinear orders", "method": {"name": "r²SCAN+rVV10", "program": "dft", "known_error": "On metals with no moment on V to Ni or in an f shell in our tests, it told rightly whether a magnet has a net moment or is an antiferromagnet in 4 of 7, gave moments to 7 of 18 that have no magnetic order, and made weak magnets' moments several times too large. Its competing phases and elements may have used any of our builds. Put on one zero, their energies agreed within 0.13 meV per atom in nine of ten, but about one magnetic run in fifty ended in another state."}, "notes": ["The moments are spins alone, and a site's is that within a sphere whose radius is about 0.4 of its atom's shortest bond.", "r²SCAN+rVV10 can give a metal moments that are too large, or that the real one lacks, and can choose the wrong order."], "caution": "Some of these results are doubtful; see the notes after them.", "values": {"magnetic_order": "ferromagnetic", "kind_of_order_is_decided_in_this_method": false, "net_moment_μB_per_formula_unit": 0.57, "magnetisation_T": 0.034, "site_moments_μB": {"N": 0.49}, "spin_polarisation_at_fermi_level_percent": -17, "list_of_orders": [{"order": "spins opposed in none of the N–N pairs at 4.90 Å and all at 8.81 Å", "energy_meV_per_magnetic_atom": -0.8}, {"order": "parallel spins", "energy_meV_per_magnetic_atom": 0}, {"order": "spins opposed in none of the N–N pairs at 4.90 Å and half at 8.81 Å", "energy_meV_per_magnetic_atom": 0.1}, {"order": "spins opposed in 1/4 of the N–N pairs at 4.90 Å and 3/4 at 8.81 Å", "energy_meV_per_magnetic_atom": 14.5}]}, "structure": {"cell": {"a": 4.9, "c": 16.203}, "sites": [["Sr", "4c", 0, 0.5, 0], ["Sr", "4e", 0, 0, 0.171], ["As", "4e", 0, 0, 0.3639], ["N", "2a", 0, 0, 0]], "relaxed_in": "r²SCAN+rVV10", "starting_structure": "a calculated one from the Alexandria database"}, "ground_state": {"method": "r²SCAN+rVV10", "program": "dft", "energy_above_hull_meV_per_atom": 75}, "notes_on_the_results": {"notes": ["By their coarse meshes of k-points, the list's energies can be several meV off.", "The polarisation is averaged over about 0.1 eV, and is negative since it favours the minority spin.", "The magnetic order is undecided, since the lowest states are too close to rank with confidence. One of them has opposed spins and no net moment, and the values are for another.", "This is the lowest state found from seven collinear starts. The list's distances and energies, per N, are from rougher runs with fewer k-points, on the structure relaxed from parallel spins. With the full k-points, and relaxed only where that promised a gain, the best other state lies within 0.1 meV per N of it. The list leaves out further states, from +16.7 up."]}}